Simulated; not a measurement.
{"formula": "U2Cu2As3O", "space_group": "P4/nmm", "property": "electric field gradients and quadrupole couplings", "method": {"name": "r²SCAN", "program": "dft", "known_error": "In our tests on 74 crystals, none a known magnet or with a U, 83 quadrupole couplings lay typically 10% from the measured ones, but small ones can be far off, and in four salts with nearly degenerate d orbitals Fe's Mössbauer splittings were mostly 1.6 to 3 times too large."}, "notes": ["The gradients are for atoms at rest. Vzz is the tensor's principal value of largest size. A coupling is the size of eQVzz/h, for the isotope's tabulated quadrupole moment Q (Stone, IAEA, INDC(NDS)-0833, 2021). A site's number counts its element's sites in the structure's order.", "Spin–orbit coupling is left out, which can move the gradients at and beside U. In our tests it moved some heavy elements' by next to nothing, and Bi's in Bi₂Se₃ by over half.", "The gradients are those of the magnetic state, whose order, uneven filling of the orbitals or slight distortion can give a site a gradient or an asymmetry that the structure's symmetry forbids. Where it makes a site's atoms differ, the largest is given. An NQR line leaves out the hyperfine field of that order, which would split it.", "The remaining notes are on the crystal's structure and ground state.", "A partly filled 5f shell has several states in r²SCAN, and a calculation can end in one that is up to 0.1 eV per atom above the lowest, with another gap and another ranking of the magnetic orders. In our tests, r²SCAN's volumes for metals with moments on uranium ran from 4% too small to 7% too large.", "DFT can miss strong correlation in the 5f bands of uranium, so the real states at the Fermi level may be quite different.", "r²SCAN can give a metal moments that are too large, or that the real one lacks, and can choose the wrong order."], "caution": "The crystal's structure or ground state is in some doubt; see the notes after the results.", "values": {"sites": {"U1": {"Vzz_1e21_V_per_m2": null}, "U2": {"Vzz_1e21_V_per_m2": null}, "Cu": {"Vzz_1e21_V_per_m2": -1.34, "asymmetry": 0.4, "Vzz_axis": "at right angles to c", "isotope": "63Cu", "quadrupole_coupling_size_MHz": 7.12, "highest_NQR_line_MHz": 3.66}, "As1": {"Vzz_1e21_V_per_m2": -27.6, "asymmetry": 0.0, "isotope": "75As", "quadrupole_coupling_size_MHz": 208, "highest_NQR_line_MHz": 104}, "As2": {"Vzz_1e21_V_per_m2": 2.2, "asymmetry": 0.0, "isotope": "75As", "quadrupole_coupling_size_MHz": 16.5, "highest_NQR_line_MHz": 8.27}, "As3": {"Vzz_1e21_V_per_m2": 5.92, "asymmetry": 0.0, "isotope": "75As", "quadrupole_coupling_size_MHz": 44.5, "highest_NQR_line_MHz": 22.3}, "O": {"Vzz_1e21_V_per_m2": 0.6, "asymmetry": 0.0, "isotope": "17O", "quadrupole_coupling_size_MHz": 0.374, "highest_NQR_line_MHz": 0.112}}}, "structure": {"origin_choice": 2, "cell": {"a": 3.919, "c": 18.219}, "sites": [["U", "2c", 0.25, 0.25, 0.1271], ["U", "2c", 0.25, 0.25, 0.5708], ["Cu", "4f", 0.75, 0.25, 0.2723], ["As", "2a", 0.75, 0.25, 0], ["As", "2c", 0.25, 0.25, 0.3527], ["As", "2c", 0.25, 0.25, 0.8146], ["O", "2b", 0.75, 0.25, 0.5]], "relaxed_in": "r²SCAN", "starting_structure": "a calculated one from the Materials Project"}, "ground_state": {"method": "r²SCAN", "program": "dft", "energy_above_hull_meV_per_atom": 0, "magnetic_order": "antiferromagnetic"}, "notes_on_the_results": {"notes": ["In 10²¹ V/m², Vzz comes out as +7.83 (asymmetry 0.00) at U1 and +4.44 (asymmetry 0.00) at U2. That isn't given as a value, since the f shell may be partly filled, and this calculation can't be relied on for which of its orbitals are filled.", "By Löwdin's projections, Cu's d orbitals hold 9.74 electrons, and dxy + dx²−y² − (dxz + dyz)/2 − dz² is −0.01, with z along the axis of Vzz. These counts move charge from anions to cations, so they compare only between sites with like neighbours, and to about 0.03 electron. A positive imbalance makes Vzz more positive, but uneven p orbitals, which aren't counted, often outweigh it.", "At As1, As2, As3 and O, a coarser mesh of k-points may change the gradient by up to a quarter, or by 0.04 × 10²¹ V/m² where it is small.", "The remaining notes are on the crystal's structure and ground state.", "The ground state's moments on uranium are the spins alone, without the orbital moments that spin–orbit coupling brings. The real moments on uranium, and their order, may be quite different, and in many such metals they vanish."]}, "run_times": {"this_property": ["r²SCAN single point with electric field gradients, 2 runs (32 atoms, spin-polarised): 2.1 min (128 k-points) and 4.2 min (196 k-points) on 16 vCPUs (AMD EPYC).", "r²SCAN single point (32 atoms, 162 k-points, spin-polarised): 3.0 min on 16 vCPUs (AMD EPYC).", "Together these used 2.5 vCPU-hours."]}}